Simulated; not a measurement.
{"formula": "AuAsO4", "space_group": "C2/c", "property": "point defect", "of": {"defect": "Cl on O's site", "site": ["O", "8f", 0.0212, 0.2291, 0.0743]}, "method": {"name": "r²SCAN supercell at one k-point, searched from several starting structures in PBEsol, corrected for its size, and set against HSE06's band edges", "program": "VASP 6.6.1, with our DFT code for the band edges and the permittivity, and pydefect 0.10.1 for the correction", "known_error": "Twenty donors' levels were 0.15 eV from measured ones on average, but the seven deeper than 0.1 eV were 0.4 off and the worst 1.4; formation energies were 0.5 eV off for Schottky and Frenkel pairs, nearly all in halides, and a like calculation of neutral oxygen vacancies was 0.8 eV off."}, "notes": ["A charge more negative than −1 would be unusual for this defect, and isn't counted. Its last electrons may be trapped on the host's atoms beside it. Whether a charge more negative than −1 is stable isn't known, since that turns on an energy that this method can't give.", "The remaining notes are on the crystal's structure and ground state.", "In our tests on compounds of Rh, Ir, Pd, Pt or Au with oxygen or a halogen, the gap in r²SCAN was typically 30 to 50% narrower than HSE06's, which may itself be too wide."], "caution": "Some of these results are doubtful; see the notes after them.", "values": {"host_band_gap_eV": 3.72, "stable_charges": [1, 0, -1], "further_charges_may_be_stable": true, "transition_levels": [{"charges": "+1/0", "above_valence_band_eV": 2.23, "below_conduction_band_eV": 1.48}, {"charges": "0/-1", "above_valence_band_eV": 3.25, "below_conduction_band_eV": 0.47}], "formation_energy_with_fermi_level_at_valence_band_top_eV": {"+1": 0.36, "0": 2.59, "-1": 5.83}, "formation_energy_with_fermi_level_in_mid_gap_eV": 2.21, "growth_for_these_energies": {"chemical_potentials_from_elements_at_0_K_eV": {"Cl": -1.2, "O": -0.42}, "in_equilibrium_with": ["elemental Au", "Cl₂ gas at 1000 K and 1 bar", "solid As₂O₅ from the Materials Project"]}, "unpaired_electrons": {"+1": 0, "0": 1, "-1": 0}, "capture_of_a_carrier": {"charge_before": 0, "captures": "hole", "zero_phonon_line_eV": 2.23, "relaxation_energy_eV": 0.82, "mean_phonon_energy_meV": 60, "huang_rhys_factor": 13.7, "classical_barrier_to_nonradiative_capture_eV": 0.62, "emission_peak_if_radiative_eV": 1.42, "emission_width_at_300_K_eV": 0.57}}, "structure": {"cell": {"a": 8.031, "b": 5.879, "c": 7.849, "beta": 96.33}, "sites": [["Au", "4c", 0.25, 0.25, 0], ["As", "4e", 0, 0.0658, 0.25], ["O", "8f", 0.0212, 0.2291, 0.0743], ["O", "8f", 0.1808, 0.0861, 0.7826]], "relaxed_in": "r²SCAN", "starting_structure": "a calculated one from the Materials Project"}, "ground_state": {"method": "r²SCAN", "program": "our DFT code", "energy_above_hull_meV_per_atom": 0, "magnetic_order": "none"}, "notes_on_the_results": {"notes": ["Charges from +1 to −3 were calculated, in a supercell of 48 atoms whose images lie 9.8 Å apart. There, at one mean-value k-point, away from Γ, VASP relaxed 19 defect structures with PBEsol, and then, with r²SCAN, the best at each charge that the defect held. A relaxation stops, often at its first step in the second functional, once it is predicted to gain under 4 meV more in the first or 8 meV in the second, and that gain is counted. One that runs out of steps may have up to 50 meV left. The size correction (after Kumagai and Oba) uses a static permittivity of 5.1 to 6.9 by axis. Of two sites it is on the one that is lowest at a charge of +1, by 0.23 eV in PBEsol. Its other charges were started only there, and on another site its levels may differ.", "Aligned by the mean electrostatic potential, HSE06's valence-band top lies 0.89 eV below r²SCAN's, and its conduction-band bottom 0.52 eV above r²SCAN's, whose gap is 2.31 eV with the supercell's settings. These values leave out spin–orbit coupling, which widens the ground state's gap by 0.02 eV. Unless it is said below, a deep level stays put while those edges move, so its depth changes by that edge's shift.", "At a charge of +1, it has 1 As at 2.29 Å and 1 Au at 2.30 Å, where O had 1 As at 1.70 Å and 1 Au at 1.99 Å, and lies 0.4 Å off the site. At a charge of 0, with one unpaired electron and 55% of the atoms' spin on one Au, it has 1 As at 2.17 Å and 1 Au at 2.52 Å, where O had 1 As at 1.70 Å and 1 Au at 1.99 Å, and lies 0.6 Å off the site. At a charge of −1, it has 1 Au at 2.27 Å, where O had 1 As at 1.70 Å and 1 Au at 1.99 Å (of which 1 As is now 2.97 Å away), and lies 1.2 Å off the site. At a charge of −2, with one unpaired electron and 42% of the atoms' spin on one Au, it has 1 Au at 2.36 Å and 1 As at 2.66 Å, where O had 1 As at 1.70 Å and 1 Au at 1.99 Å, and lies 0.5 Å off the site, and one As atom has moved 0.9 Å away from the defect's site.", "By these energies the crystal can't form from O₂ at 1000 K and 1 bar (−1.10 eV for O), so the growth that needs the least of that gas is taken, whether or not it is the best.", "At a charge of 0 the defect can capture a hole from the valence-band top, which frees 2.23 eV. The atoms then move, by 3.2 amu^½ Å in mass-weighted distance, and give 0.82 eV to phonons, so the emission peaks at 1.42 eV. Of that relaxation, 0.19 eV is the correction for the cell's size, mostly for the ions' polarisation beyond it. The motion and its forces are only those within the cell. By the forces that set off that motion, the phonons' mean energy is 60 meV, and so the Huang–Rhys factor is 14. That makes the band 0.52 eV wide at half its height in the cold, and 0.57 eV at 300 K. The two states' parabolas cross 0.62 eV up, which is the classical barrier to capture without light. Any error in HSE06's gap passes into these energies. Stiff modes rule the phonons' mean energy, so the Huang–Rhys factor is a lower bound. In our tests in GaN, this method's emission peaks were 0.15 to 0.9 eV too low.", "These numbers aren't settled, and are only for information. With the Fermi level at the valence-band top, the formation energy came out at 9.17 eV at a charge of −2 and 13.92 eV at −3. Counted from the valence-band top, the runs put the level (−1/−2) at 3.33 eV.", "The level (0/−1) lies inside r²SCAN's own conduction band, and would leave the gap if it moved with that edge to HSE06's. By this method, the last electron at a charge of −1 is bound hardly more deeply, if at all, than one that traps itself in the perfect crystal, which gains 0.61 eV with its self-interaction avoided. So it may belong or pass to the host, and that charge may not be stable. Only the nearest neighbours are listed, so longer bonds may be left out. HSE06 often makes so wide a gap too narrow, by a few tenths of an eV or, in the widest, by over 2 eV, so levels may lie further from one edge or both than is given, and one just inside the true gap may be missed. The edges' error also passes into the formation energies of charged states, and of those with a shallow or localised carrier."]}, "run_times": {"this_property": ["Our DFT code, r²SCAN single point (12 atoms, 48 k-points): 9 s on 4 vCPUs (AMD EPYC).", "Our DFT code, HSE06 single point with band energies (12 atoms, 48 k-points, bands at 3 k-points): 54 s on 16 vCPUs (AMD EPYC).", "Our DFT code, r²SCAN single point with band energies (12 atoms, 108 k-points, bands at 4 k-points): 12 s on 4 vCPUs (AMD EPYC).", "Our DFT code, r²SCAN DFPT Γ-point phonons, permittivity and Born charges with their ground state (12 atoms, 96 k-points, further k-points of its own for the field's response): 31 s on 16 vCPUs (AMD EPYC).", "pydefect, finite-size charge corrections, 22 runs: 2 to 3 s each on 4 vCPUs, summing to 49 s.", "Its runs, timed or not, include those on the perfect crystal, and any on an element, but not those behind its hull of competing phases."]}}